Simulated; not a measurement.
{"material": "amorphous Hf₀.₇Nb₀.₃O₁.₈₄N₀.₂ on GaN", "family": "amorphous insulators on GaN and silicon carbide", "design": {"channel": "GaN", "host": "Hf", "guest": "Nb", "share": 0.3, "nitrogen": 0.1}, "what": "one cell of amorphous Hf₀.₇Nb₀.₃O₁.₈₄N₀.₂", "formula": "Hf23Nb10N6O62", "method": "Quenched from the melt with the learned potential PET-MAD, which also gave the vibrations, and relaxed with its cell in r²SCAN (our DFT code). The gap with vibrations is from one snapshot, so its difference from the gap at rest is noisy. A gap is at Γ. It passes over one filled level for every 20 anions, and up to as many empty ones that are spread over fewer than ten atoms. The optical permittivity is from r²SCAN in VASP.", "check_against_measurements": {"summary": "Barriers for holes were compared with 18 photoemission values from three groups, mostly of simple oxides on GaN. A change of insulator within one group's values was 0.63 eV off, against 1.03 eV for predicting no change, but among the metal oxides alone it was hardly better than predicting no change. Barriers for electrons failed the same check (1.6 eV off, no better than no change), and oxynitrides, the interface's own dipole and the other properties are unchecked.", "properties": {"barrier for holes": {"bar": "missed, with an error in a change of 0.63 eV, where 0.5 was allowed and predicting no change gives 1.03", "least_change_taken_as_resolved": "0.65 eV"}}, "failed": {"barrier for electrons": "an error in a change of 1.63 eV, against a bar of 0.50 and 1.60 for predicting no change"}}, "known_limit": "Against 12 measured cases on GaN and SiC, ten of this method's conduction edges were within about 0.8 eV, as often high as low. MgO's was about 3 eV too low, and that of an oxide of Al and Ti 1.5 eV too high. So a change in the barrier for electrons between insulators was no better than predicting none.", "caveats": ["By our own rule, a cell is partly crystallised if its cations' strongest Bragg peak is over half a perfect crystal's. Glassy ones have 0.15 to 0.4 of it, and some lie between.", "The hybrid's gaps of these glasses can miss those of real films by about 2 eV either way. Silica's is 9.9 eV against a measured 8.9 (Afanas'ev and Stesmans, 2000), and MgO's barriers on GaN are 2.3 eV for holes and 0.1 for electrons, against a measured 1.2 and 2.8 (Supardan and colleagues, 2019)."], "quench_ps": 14.1, "partly_crystallised": false, "density_g_cm3": 7.423, "optical_permittivity_zz": 4.59, "gap_ev": {"r2scan": 3.338, "hse06": 4.041, "dielectric_dependent_pbe0": 4.531, "dielectric_dependent_pbe0_with_vibrations": 4.82}, "cations": {"Hf": {"anions_around": 6.304, "median_bond_angstrom": 2.105}, "Nb": {"anions_around": 5.7, "median_bond_angstrom": 1.967}}, "largest_force_left_ev_angstrom": 0.074, "structure_from_learned_potential": {"lattice_angstrom": [[11.125, 0.0, 0.0], [0.0, 11.125, 0.0], [0.0, 0.0, 11.125]], "sites_fractional": [["Hf", 0.4969, 0.5367, 0.0011], ["Nb", 0.9388, 0.1936, 0.5805], ["Hf", 0.2856, 0.3635, 0.203], ["O", 0.456, 0.7778, 0.5808], ["Nb", 0.7522, 0.3115, 0.1877], ["O", 0.4146, 0.6675, 0.323], ["O", 0.5787, 0.3696, 0.4386], ["Hf", 0.9515, 0.6145, 0.5554], ["O", 0.7157, 0.1455, 0.8027], ["O", 0.4307, 0.0859, 0.3263], ["O", 0.0086, 0.5887, 0.7324], ["Hf", 0.4464, 0.9506, 0.5198], ["O", 0.874, 0.5069, 0.4079], ["O", 0.6292, 0.6793, 0.2248], ["N", 0.4407, 0.711, 0.0699], ["Hf", 0.8345, 0.2389, 0.8983], ["O", 0.0109, 0.4373, 0.954], ["Hf", 0.5684, 0.8953, 0.8459], ["Hf", 0.9929, 0.7487, 0.0964], ["Hf", 0.4209, 0.2461, 0.4465], ["O", 0.1676, 0.012, 0.2775], ["O", 0.1382, 0.4355, 0.2808], ["O", 0.6334, 0.9406, 0.1737], ["O", 0.026, 0.1978, 0.4237], ["O", 0.7891, 0.1161, 0.0525], ["O", 0.7259, 0.8889, 0.9389], ["O", 0.8626, 0.0521, 0.6024], ["O", 0.1475, 0.7758, 0.9838], ["Hf", 0.4336, 0.1893, 0.9473], ["O", 0.6426, 0.2015, 0.2439], ["O", 0.3801, 0.4037, 0.3583], ["Nb", 0.6217, 0.686, 0.5899], ["Hf", 0.1696, 0.081, 0.4479], ["O", 0.7881, 0.9906, 0.3732], ["O", 0.6678, 0.568, 0.9766], ["N", 0.5682, 0.1218, 0.5068], ["Hf", 0.0074, 0.3773, 0.3754], ["Hf", 0.0848, 0.0284, 0.964], ["O", 0.1804, 0.221, 0.1274], ["Hf", 0.3866, 0.6927, 0.7319], ["O", 0.2765, 0.8947, 0.4542], ["N", 0.65, 0.5941, 0.4427], ["Hf", 0.843, 0.5332, 0.9608], ["O", 0.2476, 0.0062, 0.0401], ["O", 0.0424, 0.9299, 0.4559], ["O", 0.5813, 0.7291, 0.7699], ["O", 0.7721, 0.3558, 0.0257], ["Nb", 0.5968, 0.1542, 0.6781], ["Hf", 0.4701, 0.4056, 0.7344], ["O", 0.4016, 0.5484, 0.8413], ["O", 0.1143, 0.6687, 0.4796], ["N", 0.013, 0.4139, 0.5692], ["O", 0.5456, 0.9796, 0.6901], ["O", 0.3733, 0.9097, 0.1836], ["Nb", 0.7764, 0.9492, 0.0827], ["O", 0.6314, 0.347, 0.6622], ["O", 0.0715, 0.9445, 0.8147], ["Nb", 0.3001, 0.0816, 0.2008], ["Hf", 0.8603, 0.8942, 0.5045], ["O", 0.5048, 0.0297, 0.9498], ["O", 0.9645, 0.9339, 0.0566], ["O", 0.9315, 0.6955, 0.929], ["O", 0.9015, 0.5867, 0.1418], ["N", 0.4541, 0.2024, 0.7516], ["O", 0.1153, 0.7616, 0.2361], ["O", 0.2133, 0.7222, 0.7281], ["O", 0.9494, 0.7849, 0.6412], ["Hf", 0.1454, 0.3238, 0.9684], ["O", 0.8848, 0.733, 0.4151], ["Hf", 0.6261, 0.0446, 0.3332], ["Hf", 0.522, 0.5134, 0.3227], ["O", 0.112, 0.1393, 0.6203], ["Hf", 0.3135, 0.8335, 0.0168], ["N", 0.1709, 0.3595, 0.7789], ["Hf", 0.7936, 0.6382, 0.2843], ["O", 0.356, 0.3362, 0.6003], ["O", 0.2594, 0.2129, 0.3478], ["O", 0.2588, 0.1736, 0.887], ["Nb", 0.1423, 0.8057, 0.3944], ["O", 0.767, 0.5701, 0.6288], ["O", 0.402, 0.2125, 0.1253], ["Nb", 0.0142, 0.4176, 0.7404], ["O", 0.9022, 0.2997, 0.2478], ["O", 0.8373, 0.8026, 0.1801], ["O", 0.2672, 0.4304, 0.0381], ["O", 0.7061, 0.8272, 0.5719], ["O", 0.5375, 0.8869, 0.3812], ["O", 0.0029, 0.185, 0.9505], ["O", 0.4927, 0.5563, 0.6332], ["Hf", 0.2587, 0.2141, 0.7048], ["O", 0.5051, 0.3589, 0.9163], ["O", 0.3905, 0.8369, 0.8533], ["Hf", 0.0541, 0.7644, 0.7938], ["O", 0.9378, 0.2442, 0.7399], ["O", 0.7005, 0.4589, 0.247], ["O", 0.8125, 0.2913, 0.503], ["Nb", 0.4896, 0.7781, 0.224], ["O", 0.8368, 0.4164, 0.8189], ["O", 0.3259, 0.1026, 0.551], ["Nb", 0.7133, 0.4326, 0.5243], ["O", 0.467, 0.4596, 0.1586]]}, "structure_after_r2scan": {"lattice_angstrom": [[11.004, -0.353, 0.142], [-0.353, 10.882, -0.228], [0.142, -0.228, 11.433]], "sites_fractional": [["Hf", 0.4806, 0.5279, 0.0039], ["Nb", 0.9343, 0.2139, 0.575], ["Hf", 0.2881, 0.3612, 0.197], ["O", 0.4496, 0.7615, 0.5773], ["Nb", 0.7638, 0.3048, 0.1837], ["O", 0.4186, 0.6556, 0.3197], ["O", 0.5755, 0.3675, 0.4405], ["Hf", 0.9476, 0.6221, 0.5666], ["O", 0.6986, 0.1115, 0.8079], ["O", 0.4451, 0.0909, 0.3232], ["O", 0.0054, 0.5975, 0.7339], ["Hf", 0.4321, 0.9393, 0.5217], ["O", 0.8738, 0.5096, 0.4118], ["O", 0.6352, 0.6743, 0.2268], ["N", 0.4374, 0.7053, 0.0757], ["Hf", 0.8245, 0.2292, 0.8959], ["O", 0.0167, 0.4629, 0.9448], ["Hf", 0.5875, 0.9128, 0.8379], ["Hf", 0.9988, 0.758, 0.0943], ["Hf", 0.4193, 0.2454, 0.4453], ["O", 0.1716, 0.0011, 0.2703], ["O", 0.1499, 0.4389, 0.284], ["O", 0.6375, 0.9335, 0.1849], ["O", 0.025, 0.2095, 0.4161], ["O", 0.7902, 0.1205, 0.0623], ["O", 0.7283, 0.887, 0.9506], ["O", 0.8416, 0.0694, 0.5962], ["O", 0.1578, 0.7758, 0.9891], ["Hf", 0.4131, 0.1756, 0.9456], ["O", 0.6598, 0.1934, 0.2565], ["O", 0.3815, 0.3973, 0.356], ["Nb", 0.6121, 0.6881, 0.5816], ["Hf", 0.1555, 0.0895, 0.4334], ["O", 0.7957, 0.983, 0.3781], ["O", 0.6574, 0.5649, 0.9739], ["N", 0.5597, 0.1142, 0.5116], ["Hf", 0.0106, 0.389, 0.3753], ["Hf", 0.0975, 0.0629, 0.9844], ["O", 0.1624, 0.2337, 0.1023], ["Hf", 0.3917, 0.6892, 0.7389], ["O", 0.2744, 0.8633, 0.44], ["N", 0.6585, 0.598, 0.4392], ["Hf", 0.8331, 0.5379, 0.9659], ["O", 0.2682, 0.0174, 0.0388], ["O", 0.0474, 0.9342, 0.4577], ["O", 0.5874, 0.7403, 0.7599], ["O", 0.7713, 0.3526, 0.0249], ["Nb", 0.589, 0.1493, 0.6759], ["Hf", 0.4744, 0.3979, 0.7372], ["O", 0.4024, 0.543, 0.8394], ["O", 0.1091, 0.6453, 0.475], ["N", 0.9974, 0.4105, 0.5761], ["O", 0.5248, 0.9711, 0.6853], ["O", 0.3833, 0.9063, 0.1844], ["Nb", 0.7826, 0.9483, 0.091], ["O", 0.6336, 0.3369, 0.661], ["O", 0.0845, 0.9593, 0.8399], ["Nb", 0.3195, 0.0691, 0.208], ["Hf", 0.8661, 0.9047, 0.5116], ["O", 0.5017, 0.0269, 0.9524], ["O", 0.9731, 0.9477, 0.0662], ["O", 0.9297, 0.7065, 0.9325], ["O", 0.8978, 0.59, 0.1373], ["N", 0.4418, 0.1919, 0.7497], ["O", 0.1088, 0.7458, 0.2368], ["O", 0.2202, 0.7336, 0.7381], ["O", 0.9603, 0.7973, 0.6466], ["Hf", 0.1435, 0.3486, 0.9607], ["O", 0.9038, 0.7404, 0.4176], ["Hf", 0.636, 0.0399, 0.3475], ["Hf", 0.5282, 0.5092, 0.3192], ["O", 0.0985, 0.1483, 0.6061], ["Hf", 0.3275, 0.8378, 0.0168], ["N", 0.1638, 0.3625, 0.7744], ["Hf", 0.8001, 0.6428, 0.2862], ["O", 0.3553, 0.3301, 0.6035], ["O", 0.2637, 0.2069, 0.332], ["O", 0.2401, 0.1765, 0.8806], ["Nb", 0.126, 0.7883, 0.3931], ["O", 0.7651, 0.5672, 0.6248], ["O", 0.3963, 0.2116, 0.124], ["Nb", 0.0069, 0.4239, 0.747], ["O", 0.9161, 0.314, 0.2391], ["O", 0.8429, 0.8076, 0.1857], ["O", 0.2799, 0.4451, 0.0394], ["O", 0.7118, 0.831, 0.5769], ["O", 0.5312, 0.8829, 0.3872], ["O", 0.9936, 0.1998, 0.9429], ["O", 0.5015, 0.5473, 0.6368], ["Hf", 0.2452, 0.2095, 0.7013], ["O", 0.4926, 0.3487, 0.9153], ["O", 0.4102, 0.8292, 0.8615], ["Hf", 0.0598, 0.7791, 0.8011], ["O", 0.9242, 0.2439, 0.7377], ["O", 0.7075, 0.4526, 0.2489], ["O", 0.8044, 0.2861, 0.4845], ["Nb", 0.4955, 0.7702, 0.2234], ["O", 0.8325, 0.4133, 0.8267], ["O", 0.3098, 0.0947, 0.5361], ["Nb", 0.7187, 0.4326, 0.5144], ["O", 0.4716, 0.4512, 0.1592]]}, "run_times": ["r²SCAN and HSE06 on the channel's crystal in our DFT code (4 atoms): 11 s on 16 vCPUs (Intel Xeon).", "melt, quench and vibrations of the glass with PET-MAD, 6 runs (101 atoms): 1,010 to 2,439 s each on 4 vCPUs (AMD EPYC, Intel Xeon).", "r²SCAN relaxation of the glass in our DFT code, 6 runs (101 atoms): 142 to 716 s each on 16 vCPUs (AMD EPYC, Intel Xeon).", "levels of the glass in our DFT code, once with HSE06 and twice with dielectric-dependent PBE0, 6 runs (101 atoms): 367 to 940 s each on 16 vCPUs (AMD EPYC, Intel Xeon).", "melt and quench of the insulator on the channel with PET-MAD, 10 runs (280 atoms): 668 to 1,831 s each on 16 vCPUs (AMD EPYC, Intel Xeon).", "r²SCAN relaxation of the stack in our DFT code, 10 runs (370 atoms): 425 to 1,279 s each on 16 vCPUs (Intel Xeon)."]}